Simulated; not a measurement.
{"subject": "Segregation of Al in place of Ni to the coincidence interface of Si-terminated NiSi2(111) with Ti-terminated TiN(111)", "series": ["Guests in place of Ni at the coincidence interface of Si-terminated NiSi2(111) with Ti-terminated TiN(111), in which the guest changes", "Al in place of Ni at the interfaces of NiSi2 (fluorite), in which the other material or the faces that meet changes"], "method": "Plane-wave PAW r²SCAN, at a cutoff of 510 eV, with no spin–orbit coupling, zero-point energy or entropy. The periodic cell has 189 sites and one guest for every 0.88 nm² of the interface, 10.1 Å from its images. Its size is fixed, and its second interface, whose atoms are held, is 16.0 Å away across the NiSi2. The learned potential PET-MAD proposed forms at the interface from 30 starts. r²SCAN relaxed 3 of those forms, mostly the likeliest to be lowest. The perfect crystal, in a cell of 96 sites, was searched likewise. Throughout, the perfect crystal included, the guest replaces one Ni atom. It may prefer another sort of site, which isn't compared here. A guest beside a vacancy wasn't tried, and a large one may lie lower there. Nor was it tried on the sites of the TiN or inside that, where it may lie lower. Relaxations ran to 0.015 eV/Å, looser than the program's default, on 4 k-points with a Gaussian smearing of 0.25 eV. Each energy is a single point on 27 k-points, at a smearing of 0.15 eV, with a search for lower electronic states, extrapolated to no smearing. In those the program solves a few k-points and interpolates to the rest, which isn't its default, and the search's trials take a coarser mesh. The other cells' meshes are about as dense. The other methods are such single points on r²SCAN's lowest structures, scaled to their own volume of NiSi2: PBEsol (480 eV, lengths × 1.0007) and RPBE (480 eV, lengths × 1.0174). Neighbours are an element's atoms up to 1.25 times as far as its nearest. A Bader charge is left out where the program warned that the basins are ill-defined. A segregation energy is a form's energy less that of the guest's lowest form in the perfect crystal, so a negative one means that the interface binds it. Whether the guest would dissolve or precipitate isn't tested.", "known_errors": "In our tests on 6 cases at interfaces, twice the area moved the lowest segregation energy by 0.04 eV on average (8% of the mean size, and at most 0.11 eV), and the change in the work of separation by 0.07 eV on average (8% of the mean size, and at most 0.18 eV). Harder searches on other potentials found a form over 0.05 eV lower, in the bulk or at the interface, in none of 20 random cases, and on the faces in 4 of 20. None of those tests had a compound wire or SiO2. ", "lab_check": "Too few measurements could be compared to pass or fail our segregation energies at interfaces. Against the only one, a loosely measured enthalpy at Al's interface with Al₂O₃, r²SCAN bound the guest too weakly, by 57% of the measured size.", "clean_interface": {"method": "r²SCAN", "surface_cells_of_wire_and_partner": [7, 12], "angle_between_their_shortest_lattice_vectors_deg": 10.9, "wire_strain_percent": 0, "partner_principal_strains_percent": [-2.8, -2.8], "wire_thickness_A": 16.0, "partner_thickness_A": 9.5, "wire_atoms_in_a_full_layer": 21, "wire_atoms_added_at_the_interface": 0, "wires_outer_layers": [{"atoms": 21, "spacing_from_the_partners_first_layer_A": 2.79}], "pairs_across_the_interface": {"Ni-N": {"shortest_A": 3.99}, "Ni-Ti": {"shortest_A": 2.99, "within_3.41_A": {"pairs_per_nm2": 13.7, "mean_A": 3.09}}, "Si-N": {"shortest_A": 3.36}, "Si-Ti": {"shortest_A": 2.43, "within_3.25_A": {"pairs_per_nm2": 27.3, "mean_A": 2.75}}}, "a_layer_of_the_wire": "It has 3 planes, over which its values are means. The outermost plane is 2.09 Å from the partner's first layer.", "work_of_separation_J_m2": 3.46, "work_of_adhesion_against_a_perfect_face_J_m2": 3.46, "work_of_parting_one_layer_within_the_wire_J_m2": 2.17, "found_by": "learned potentials' searches over translations and the number of the wire's formula units, with the lowest forms relaxed in r²SCAN. The orientation and termination were chosen, and the interface was kept sharp."}, "in_the_perfect_crystal": [{"form": "in place of Ni", "r²SCAN": {"site_without_the_guest": {"neighbours": "8 Si at a mean 2.33 Å", "Voronoi_volume_A3": 11.0}, "guest_to_neighbours_A": {"Si": [2.47, 2.47, 2.47, 2.47, 2.47, 2.47, 2.47, 2.47]}, "guest_Voronoi_volume_A3": 13.0, "largest_move_of_the_host_A": 0.14, "guest_Bader_charge_e": 2.19, "guest_Hirshfeld_moment_muB": 0.0}, "PBEsol": {"guest_Hirshfeld_moment_muB": 0.0}, "RPBE": {"guest_Hirshfeld_moment_muB": 0.0}}], "at_the_interface": [{"form": "in place of Ni, 1.6 Å from the plane (the roomiest site)", "such_places_per_nm2": 3.41, "r²SCAN": {"site_without_the_guest": {"neighbours": "7 Si at a mean 2.37 Å and 4 Ti at a mean 3.41 Å", "Voronoi_volume_A3": 12.9}, "guest_off_that_site_A": 0.41, "guest_to_neighbours_A": {"Si": [2.45, 2.46, 2.47, 2.65, 2.74, 2.78, 2.86], "Ti": [2.73, 2.85]}, "guest_Voronoi_volume_A3": 15.5, "largest_move_of_the_host_A": 0.43, "guest_Bader_charge_e": 1.55, "guest_Hirshfeld_moment_muB": 0.0, "segregation_energy_eV": -1.07}, "PBEsol": {"guest_Hirshfeld_moment_muB": 0.0}, "RPBE": {"guest_Hirshfeld_moment_muB": 0.0}}, {"form": "in place of Ni, 1.7 Å from the plane", "such_places_per_nm2": 1.14, "r²SCAN": {"site_without_the_guest": {"neighbours": "7 Si at a mean 2.35 Å and 3 Ti at a mean 3.11 Å", "Voronoi_volume_A3": 12.0}, "guest_off_that_site_A": 0.37, "guest_to_neighbours_A": {"Si": [2.51, 2.51, 2.51, 2.61, 2.61, 2.62, 2.71], "Ti": [2.86, 2.86, 2.87]}, "guest_Voronoi_volume_A3": 14.4, "largest_move_of_the_host_A": 0.34, "guest_Hirshfeld_moment_muB": 0.0}}, {"form": "in place of Ni, 1.2 Å from the plane (the tightest site)", "such_places_per_nm2": 3.41, "r²SCAN": {"site_without_the_guest": {"neighbours": "7 Si at a mean 2.28 Å and 1 Ti at a mean 3.03 Å", "Voronoi_volume_A3": 11.2}, "guest_off_that_site_A": 1.29, "guest_to_neighbours_A": {"Si": [2.42, 2.51, 2.51, 2.62, 2.63], "Ti": [2.66, 2.77, 2.98], "Ni": [2.82, 3.32]}, "guest_Voronoi_volume_A3": 15.1, "largest_move_of_the_host_A": 1.37, "guest_Bader_charge_e": 1.3, "guest_Hirshfeld_moment_muB": 0.0}}], "lowest_form": {"segregation_energy_eV": {"r²SCAN": -1.07, "PBEsol": -1.15, "RPBE": -0.95}, "agreement": "The methods agree on the sign. In r²SCAN, PBEsol and RPBE the interface binds the guest. They span 0.20 eV, or 17% of the largest."}, "cohesion": {"method": "The cell is parted between its two materials by 13 Å of vacuum, with a dipole correction, and relaxed. The change in the work of separation is the guest's energy on the faces less that in its lowest form at the interface (Rice and Wang's measure), so a positive one strengthens it and a negative one embrittles it. This is ideal brittle parting, with no plasticity, and it matters only as far as the guest gathers there. r²SCAN relaxed 2 of the potential's forms on the faces. The two materials stay joined at the cell's second interface.", "lab_check": "This sort missed its lab check, of the sign of a guest's effect on adhesion. With the guest in the lowest form that counted on either face, r²SCAN (in some cases r²SCAN+rVV10) had the right sign in 12 of 13 cases where it lowers a measured adhesion, and in 6 of 11 where it raises one (3 of 11 before we found values on oxides' faces unsound, and stopped counting them). With the guest kept on the wire's face those were 9 of 13 and 9 of 11. Most of the measurements are loose, and a bare face can be far more reactive than a real one.", "doubts": ["Some of these results are doubtful; see the notes after them."], "with_the_guest_on_the_face_of_the_wire": {"form": "1.0 Å beyond the outermost plane of the face of NiSi2, with one Ni site left empty 1.7 Å away", "r²SCAN": {"site_without_the_guest": {"neighbours": "7 Si at a mean 2.31 Å"}, "guest_off_that_site_A": 1.7, "guest_to_neighbours_A": {"Si": [2.42, 2.42, 2.42]}, "largest_move_of_the_host_A": 0.16, "guest_Bader_charge_e": 1.65, "guest_Hirshfeld_moment_muB": 0.0, "change_in_work_function_eV": -0.27, "segregation_energy_eV": -0.88}, "PBEsol": {"guest_Hirshfeld_moment_muB": 0.0}, "RPBE": {"guest_Hirshfeld_moment_muB": 0.0}, "change_in_work_of_separation_eV_per_guest": {"r²SCAN": 0.19, "PBEsol": 0.35, "RPBE": 0.41}, "at_this_coverage": {"r²SCAN": {"J_m2": 0.03, "percent_of_the_clean_work": 1.0}}, "agreement": "The methods agree on the sign. In r²SCAN, PBEsol and RPBE it raises the work of separation of the interface. They span 0.22 eV, or 54% of the largest."}, "with_the_guest_on_the_face_of_the_other_material": {"form": "2.1 Å beyond the outermost plane of the face of TiN, with one Ni site left empty on the other face", "r²SCAN": {"site_without_the_guest": {"neighbours": "7 Si at a mean 2.31 Å"}, "guest_to_neighbours_A": {"Ti": [2.67, 2.67, 2.67], "N": [3.65, 3.65, 3.65]}, "largest_move_of_the_host_A": 0.14, "guest_Bader_charge_e": -0.6, "guest_Hirshfeld_moment_muB": 0.14, "change_in_work_function_eV": -0.16}, "PBEsol": {"guest_Hirshfeld_moment_muB": 0.05}, "RPBE": {"guest_Hirshfeld_moment_muB": 0.06}, "change_in_work_of_separation_eV_per_guest": {"r²SCAN": 0.56, "PBEsol": 0.65, "RPBE": 0.66}, "at_this_coverage": {"r²SCAN": {"J_m2": 0.1, "percent_of_the_clean_work": 2.9}}}, "notes_on_the_results": {"doubts": ["In r²SCAN, PBEsol and RPBE, on the faces, the cell without the guest is magnetic, and the guest can change its moments.", "The clean NiSi2 parts more easily within itself, so this isn't where the joint would break, and its own atoms may also gain by staying on the other face."]}}, "structure": {"about": "The lowest form at the interface, relaxed in r²SCAN, in Å, from the guest outwards. The interface is normal to z.", "cell": [[9.52, 3.298, 0.0], [-7.616, 6.596, 0.0], [0.0, 0.0, 25.485]], "atoms": "Al 0.00 0.00 0.00; Si -0.04 -2.00 -1.42; Si 2.00 1.41 0.28; Si -2.34 -0.71 0.33; Si -0.31 2.63 0.15; Ti -1.30 0.19 2.39; Si 2.43 -1.21 0.38; Si -1.90 1.40 -1.48; Ti 1.51 -0.31 2.41; Si -0.04 0.29 -2.85; Ti 0.63 2.37 2.38; Ti -0.40 -2.55 2.28; Ni -1.95 -2.94 -0.39; N 0.26 0.77 3.56; Ni 1.92 -3.04 -0.80; Ni 3.90 0.32 -0.47; Ni -3.85 0.40 -0.87; Si 0.06 -4.03 0.19; Ni 1.79 3.66 -0.45; N -1.65 -1.47 3.50; N 1.20 -2.02 3.46; Ni -2.01 3.60 -0.83; Ni -0.10 -1.94 -3.73; Ti -2.22 2.99 2.20; Ni 1.82 1.37 -3.74; Ti -3.21 -2.08 2.31; Si 3.79 -1.87 -1.51; Si -3.84 -1.88 -1.37; N -2.58 1.32 3.43; Ni -1.95 1.39 -3.82; Ti 2.46 -3.10 2.22; Si -1.98 -2.99 -2.81; Ti 3.46 1.80 2.39; Si -3.84 2.50 0.13; Si 1.85 -3.01 -3.04; Si 3.70 0.35 -2.82; Ti -4.12 0.69 2.17; N 3.12 0.17 3.54; Ti -0.05 -0.92 4.72; Si 1.81 3.50 -2.81; Si 1.81 -0.80 -4.49; Si -3.88 0.30 -3.08; N -0.67 3.51 3.47; Si -1.96 -0.82 -4.51; Ti 4.37 -0.89 2.34; N 2.22 2.93 3.52; Si -1.97 3.57 -3.06; Si -0.03 2.50 -4.48; Ti -1.01 1.86 4.70; Ti 1.87 1.30 4.73; N -0.66 -4.20 3.47; Ti -2.90 -0.35 4.69; Si -5.59 -0.45 0.22; Ni 3.73 -1.87 -3.78; Ti 2.81 -1.48 4.70; Ni -3.84 -1.94 -3.72; N -4.45 -0.91 3.47; Si 5.71 -0.91 0.18; N 4.07 -2.57 3.42; Ti -1.94 -3.11 4.72; Ti 0.92 -3.65 4.68; N -1.33 0.19 5.97; Si -0.08 -4.14 -4.51; Si -5.82 1.39 -1.46; N 1.54 -0.38 5.96; Ti 0.92 4.05 4.70; Si 3.73 2.44 -4.47; Si -0.08 -1.95 -6.05; Si -3.89 2.48 -4.49; N 0.58 2.41 5.96; Si 1.84 1.36 -6.03; Ti -3.85 2.39 4.64; N -0.36 -2.56 5.98; Si -1.94 1.37 -6.09; N -5.42 1.82 3.41; Ti 4.73 0.72 4.71; N 6.01 -0.40 3.49; N -2.28 2.94 5.96; N -3.21 -2.01 5.98; Ni -5.83 1.36 -3.77; Ni 1.80 -0.85 -6.84; N 3.48 1.85 5.96; Ni -1.96 -0.83 -6.84; N 2.50 -3.12 5.96; Ti 0.26 0.74 7.19; Si 5.64 -0.80 -4.49; Ni -0.04 2.50 -6.83; N -4.16 0.76 5.96; Si 3.72 -1.92 -6.07; Ti -5.73 0.20 4.69; Si -3.85 -1.95 -6.03; N 4.42 -0.93 5.97; Ti -7.01 1.25 2.32; Ti -1.63 -1.46 7.28; Ti 1.21 -2.03 7.24; Si -0.06 0.29 -7.62; Ti 5.67 -2.01 4.68; Ti 7.29 -1.44 2.25; Ti -2.58 1.29 7.25; Ti 3.15 0.18 7.19; Si 7.58 -1.84 -1.33; Ni -0.05 -4.16 -6.84; Ti -0.69 3.52 7.24; Ti 2.19 2.96 7.19; Ni 3.77 2.42 -6.81; Ni -3.88 2.46 -6.78; Si -1.97 -3.05 -7.54; Si 1.85 -3.05 -7.60; Ti -0.68 -4.19 7.27; Si 3.72 0.24 -7.61; Si -5.79 1.33 -6.06; N -0.07 -0.88 8.46; Si -3.88 0.26 -7.59; Ti -4.46 -0.90 7.24; Si -1.97 3.54 -7.59; Si 1.88 3.53 -7.62; Ni 7.56 -1.87 -3.68; N 1.86 1.30 8.33; N -1.00 1.87 8.43; Ti 4.09 -2.55 7.25; Ni 5.64 -0.85 -6.83; N -2.91 -0.35 8.50; N 2.79 -1.47 8.43; Ti -5.44 1.85 7.24; N 0.91 -3.64 8.50; N -7.01 1.31 5.96; N -1.95 -3.10 8.54; Si 1.83 -0.87 -9.16; Si -1.95 -0.85 -9.15; N 0.94 4.06 8.46; Ti 6.00 -0.35 7.28; Si -0.04 2.45 -9.16; N 7.26 -1.45 5.97; Ti 1.54 -0.31 9.47; N -3.85 2.40 8.47; Ti -1.36 0.25 9.61; N 4.72 0.72 8.46; Ti 0.63 2.38 9.47; Si 7.56 -1.92 -6.02; Ni -0.05 0.27 -9.96; Ti -0.36 -2.50 9.71; Si -0.03 -4.19 -9.16; Si 3.76 2.41 -9.15; N -5.73 0.19 8.43; Si -3.86 2.43 -9.11; Ti 3.42 1.82 9.47; Ti -2.27 2.91 9.72; N 5.68 -2.01 8.50; Ti -3.26 -2.02 9.71; Ni -1.96 -3.07 -9.81; Ti 2.53 -3.08 9.72; Ni 1.88 -3.08 -9.92; Ti 4.38 -0.96 9.61; Ti -4.20 0.77 9.72; Ni 3.72 0.21 -9.95; Ni -3.87 0.26 -9.91; Ni -1.98 3.50 -9.91; Ni 1.89 3.49 -9.96; Si 5.64 -0.88 -9.15; Si -0.06 -1.97 -10.60; Si -1.96 1.31 -10.75; Si 1.86 1.32 -10.86; Si -3.85 -1.98 -10.60; Si 3.77 -1.98 -10.75; Si -1.91 -1.07 11.73; Si 1.86 -1.05 11.74; Ti -6.96 1.31 9.61; Si -0.17 2.48 11.74; Ti 7.30 -1.48 9.71; Si -5.76 1.33 -10.75; Si -0.04 0.21 -12.33; Ni 1.86 1.30 12.20; Si -0.20 -4.15 11.73; Si -3.85 2.40 11.78; Ni -1.99 1.25 12.40; Si -1.95 -3.10 -12.11; Si 1.88 -3.10 -12.24; Ni -0.04 -2.04 12.66; Si -3.86 0.22 -12.24; Si -1.96 3.48 -12.24; Si 3.75 0.19 -12.33; Si 1.87 3.49 -12.33; Si -5.62 -0.83 11.74; Si 5.80 -0.79 11.73; Ni 3.83 -2.01 12.40; Si 7.57 -1.97 -10.60; Ni -3.82 -1.98 12.66; Ni -5.77 1.35 12.40; Ni 7.54 -1.98 12.66"}, "run_times": ["relaxations with the learned potential PET-MAD, which propose the guest's sites, 3 runs (96 to 189 atoms): 63 to 296 s each on 16 vCPUs (AMD EPYC).", "r²SCAN relaxation, 8 runs (96 to 189 atoms): 69 to 1,754 s each on 8 vCPUs (AMD EPYC, AMD EPYC 9755, Intel Xeon).", "r²SCAN single point, with a search for lower electronic states, in the DFT code, 2 runs (96 atoms): 442 to 501 s each on 8 vCPUs (AMD EPYC, Intel Xeon).", "PBEsol stresses of the perfect crystal, for its lattice, in the DFT code (3 atoms): 6 s on 16 vCPUs (AMD EPYC).", "PBEsol single point, with a search for lower electronic states, in the DFT code, 2 runs (96 atoms): 208 to 231 s each on 8 vCPUs (AMD EPYC).", "RPBE stresses of the perfect crystal, for its lattice, in the DFT code (3 atoms): 6 s on 16 vCPUs (AMD EPYC).", "RPBE single point, with a search for lower electronic states, in the DFT code, 2 runs (96 atoms): 277 to 330 s each on 8 vCPUs (AMD EPYC, AMD EPYC 9755).", "r²SCAN single point, with a search for lower electronic states, in the DFT code, 4 runs (189 atoms): 1,089 to 1,696 s each on 16 vCPUs (AMD EPYC, Intel Xeon, Intel Xeon 6975P-C).", "PBEsol single point, with a search for lower electronic states, in the DFT code (189 atoms): 537 s on 16 vCPUs (AMD EPYC).", "PBEsol single point, with a search for lower electronic states, in the DFT code, 2 runs (189 atoms): 32 to 86 s each on one H200.", "RPBE single point, with a search for lower electronic states, in the DFT code (189 atoms): 598 s on 16 vCPUs (Intel Xeon).", "RPBE single point, with a search for lower electronic states, in the DFT code, 2 runs (189 atoms): 36 to 84 s each on one H200.", "r²SCAN relaxation (189 atoms): 30 s on one H200.", "r²SCAN relaxation, 3 runs (189 atoms): 817 to 2,061 s each on 16 vCPUs (Intel Xeon, Intel Xeon 6975P-C).", "r²SCAN single point, with a search for lower electronic states, in the DFT code (189 atoms): 219 s on one H200.", "r²SCAN single point, with a search for lower electronic states, in the DFT code, 2 runs (189 atoms): 145 to 177 s each on one H100.", "PBEsol single point, with a search for lower electronic states, in the DFT code, 2 runs (189 atoms): 79 to 85 s each on one H100.", "RPBE single point, with a search for lower electronic states, in the DFT code, 2 runs (189 atoms): 87 to 88 s each on one H100."]}